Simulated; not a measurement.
{"reaction": "TiBr(OMe)3 → Ti(OMe)3 + Br", "what": "Loss of Br from bromotrimethoxotitanium as a radical, in the gas", "ligands": {"OMe": "methoxo"}, "about": "Each species is calculated as one uncharged molecule in vacuum, in its lowest form found, whatever its form in a real solid, liquid or vapour. Molecules are chosen to fill series, and some have never been made.", "series": ["Loss of Br from MBr(OMe)3 as a radical, in the gas", "Loss of X from Ti(OMe)3X as a radical, in the gas", "Loss of Br from TiBrZ3 as a radical, in the gas"], "method": {"program": "The DFT code, in Gaussian basis sets, with all electrons and scalar relativity (X2C).", "structures": "Shapes, conformers and spins were searched with the learned potential OrbMol-v2. The lowest few of each spin were then relaxed in PBE0-D3(BJ), which also gave the harmonic vibrations. That used x2c-TZVPPall on C and H, and the energies' basis on other atoms.", "energies": "Single points on those structures, each with a search for lower electronic states, in x2c-TZVPPall (quadruple zeta from K on) with added diffuse functions, and with no counterpoise correction. Open shells are unrestricted, and so is a singlet where that lowers it. Each species has the spin that is lowest in ωB97M-V, which is the main method. ωB97M(2) is a double hybrid. Its second-order term can fail badly for a partly filled d shell, above all in the first row.", "CCSD(T)": "On restricted Hartree–Fock orbitals, in x2c-TZVPPall, plus MP2's change on going to x2c-QZVPPall with added diffuse functions. Hf to Hg instead have cc-pwCVTZ-PP and cc-pwCVQZ-PP, with core potentials. The valence is correlated, with any shells just under it, and the rest is frozen. It isn't extrapolated to a complete basis.", "thermal_terms": "An ideal gas at 1 bar, of rigid rotors with PBE0-D3(BJ)'s unscaled harmonic vibrations. The entropy of modes under about 100 cm⁻¹ is damped by Grimme's formula. Only one conformer counts, so entropies and free energies of floppy molecules are rough. All the methods share these terms, and the spin–orbit shift.", "charges_and_bond_orders": "Intrinsic charges and spin populations come from the DFT code's own form of intrinsic atomic orbitals, and bond orders are Wiberg–Mayer indices in similar orbitals.", "spin_orbit_coupling": "Only degenerate radicals' first-order lowering is counted, from their PBE0 orbitals, or for a free atom from the DFT code's built-in PBE atom."}, "check_against_measurements": "On 30 measured transition metals' bond enthalpies (nearly all to F, Cl or methyl, and none of them to Zr or Hf), ωB97M-V is off by a mean of 18 kJ/mol (4.8%), and passes the marks that were set beforehand. Its changes between like molecules are 23% off, and 47 of the 49 clear ones have the right sign. The other methods' mean errors are PBE0-D3(BJ) 3.7%, r²SCAN-D4 6.2%, ωB97M(2) 5.3%, CCSD(T) 3.8% on 25. CCSD(T)'s leaves out 1 case with a free Cu atom or opposed spins, withheld by a rule made after this check showed that such values can be far off.", "check_of_the_search": "Of 139 random reactions that were searched again, with 2.5 times the effort and other random starts, 0 of 263 species and 2 of 32 saddles came out over 4 kJ/mol lower. The largest fall in a barrier was 41 kJ/mol (13%). The reaction enthalpies moved by a mean of 0.1 kJ/mol (0.04%). That leaves out 1 whose repeat hadn't ended.", "doubts": ["Some of these results are doubtful; see the notes after them."], "products_less_reactants": {"enthalpy_at_298_K_kJ_per_mol": {"ωB97M-V": 331.0, "PBE0-D3(BJ)": 350.7, "r²SCAN-D4": 380.1, "ωB97M(2)": 359.5, "CCSD(T)": 356.9}, "agreement": "The 5 values agree on its sign. They span 49 kJ/mol, or 15% of ωB97M-V's.", "its_parts_kJ_per_mol": {"ωB97M-V electronic energy": 349.5, "spin–orbit shift": -15.4, "PBE0-D3(BJ) zero-point energy": -5.7, "heating to 298 K": 2.6}, "PBE0-D3(BJ)_entropy_at_298_K_J_per_mol_K": 152, "ωB97M-V_Gibbs_energy_at_1_bar_kJ_per_mol": {"298 K": 286, "500 K": 254, "700 K": 223}, "D3(BJ)_dispersion's_part_of_PBE0's_value_kJ_per_mol": 10.4}, "the_broken_bond_in_PBE0-D3(BJ)": {"ligand": "Br", "distances_Å": {"Ti–Br": 2.396}, "bond_order": 0.85, "relaxed_force_constant_N_per_m": 176, "ligand's_intrinsic_charge_e": -0.46, "ligand's_Bader_charge_e": -0.63, "electronic_energy_to_part_the_unrelaxed_fragments_kJ_per_mol": 415, "their_relaxation_afterwards_kJ_per_mol": {"the rest": -46, "the ligand": 0}}, "ceilings_on_the_rate": {"method": "A rough ceiling, as no path was searched: the equilibrium constant, times the rate at which the two products would rejoin if every collision of hard spheres 5 Å across did so, and at most kT/h. A barrier to rejoining, a change of spin or the need to line up makes the real rate lower, perhaps by powers of ten. It's the forward rate alone, in the high-pressure limit, so a small molecule at a reactor's pressure can be far slower, and a surface far faster. The rates aren't checked against measurements, and an error of 10 kJ/mol changes one 8-fold at 300 °C. The methods share their entropies, whose error can be tenfold too, and isn't in the spread.", "200 °C": {"log10_of_the_rate_per_s": {"ωB97M-V": -18.8, "PBE0-D3(BJ)": -21.0, "r²SCAN-D4": -24.2, "ωB97M(2)": -21.9, "CCSD(T)": -21.7}, "spread_across_methods_in_powers_of_ten": 5.4, "in_ωB97M-V": {"set_by": "the products' parting", "ΔH_kJ_per_mol": 331, "log10_of_the_prefactor_of_exp(−ΔH/RT)_per_s": 17.7}}, "300 °C": {"log10_of_the_rate_per_s": {"ωB97M-V": -12.4, "PBE0-D3(BJ)": -14.2, "r²SCAN-D4": -16.9, "ωB97M(2)": -15.0, "CCSD(T)": -14.8}, "spread_across_methods_in_powers_of_ten": 4.5, "in_ωB97M-V": {"set_by": "the products' parting", "ΔH_kJ_per_mol": 330, "log10_of_the_prefactor_of_exp(−ΔH/RT)_per_s": 17.7}}, "400 °C": {"log10_of_the_rate_per_s": {"ωB97M-V": -8.0, "PBE0-D3(BJ)": -9.5, "r²SCAN-D4": -11.8, "ωB97M(2)": -10.2, "CCSD(T)": -10.0}, "spread_across_methods_in_powers_of_ten": 3.8, "in_ωB97M-V": {"set_by": "the products' parting", "ΔH_kJ_per_mol": 330, "log10_of_the_prefactor_of_exp(−ΔH/RT)_per_s": 17.6}}}, "species": [{"species": "TiBr(OMe)3", "name": "bromotrimethoxotitanium", "formula": "C3H9BrO3Ti", "spin": "singlet", "starts_relaxed": {"by the learned potential": 32, "by DFT, until clearly higher": 2}, "in_PBE0-D3(BJ)": {"bonds_to_the_centre": [{"ligand": "Br", "count": 1, "distances_Å": {"Ti–Br": 2.396}, "bond_order": 0.85, "relaxed_force_constant_N_per_m": 176, "ligand's_intrinsic_charge_e": -0.46}, {"ligand": "OMe", "count": 3, "distances_Å": {"Ti–O": 1.766}, "bond_order": 1.05, "relaxed_force_constant_N_per_m": 385, "ligand's_intrinsic_charge_e": -0.31}], "angles_degrees": {"Br–Ti–O": [109], "O–Ti–O": [110]}, "centre's_charge_e": {"intrinsic": 1.4, "Bader": 2.23}, "dipole_moment_D": 4.06, "highest_filled_level_eV": -7.65, "orbital_gap_eV": 6.36, "zero_point_energy_kJ_per_mol": 331.6, "entropy_at_298_K_J_per_mol_K": 491, "strongest_harmonic_infrared_bands_[cm⁻¹,km/mol]": [[655, 287], [1171, 285], [1192, 964], [1227, 195], [3020, 240]], "atoms_Å": "Ti 0.000 0.000 0.000; Br 1.479 1.537 -1.092; C -2.655 -0.234 -1.485; O -1.327 -0.399 -1.095; H -2.701 0.381 -2.387; H -3.237 0.253 -0.697; H -3.101 -1.208 -1.703; C 1.212 -2.796 0.162; O 0.894 -1.464 0.421; H 2.211 -2.860 -0.277; H 0.493 -3.242 -0.532; H 1.203 -3.367 1.094; C -0.623 0.888 2.850; O -0.636 0.758 1.463; H -0.146 1.831 3.129; H -0.072 0.065 3.316; H -1.647 0.888 3.232"}}, {"species": "Ti(OMe)3", "name": "trimethoxotitanium", "formula": "C3H9O3Ti", "spin": "doublet", "⟨S²⟩_in_ωB97M-V": 0.752, "starts_relaxed": {"by the learned potential": 32, "by DFT, until clearly higher": 1}, "in_PBE0-D3(BJ)": {"bonds_to_the_centre": [{"ligand": "OMe", "count": 3, "distances_Å": {"Ti–O": 1.791}, "bond_order": 0.95, "relaxed_force_constant_N_per_m": 405, "ligand's_intrinsic_charge_e": -0.42}], "angles_degrees": {"O–Ti–O": [120]}, "centre's_charge_e": {"intrinsic": 1.25, "Bader": 1.92}, "centre's_intrinsic_spin_population": 1.07, "dipole_moment_D": 0.03, "highest_filled_level_eV": -5.28, "orbital_gap_eV": 4.35, "zero_point_energy_kJ_per_mol": 325.9, "entropy_at_298_K_J_per_mol_K": 468, "strongest_harmonic_infrared_bands_[cm⁻¹,km/mol]": [[206, 29], [620, 308], [1226, 1595], [3004, 346], [3072, 224]], "atoms_Å": "Ti 0.000 0.000 0.000; C -2.949 -1.004 0.613; O -1.660 -0.564 0.366; H -2.949 -1.786 1.380; H -3.402 -1.415 -0.295; H -3.578 -0.181 0.968; C 1.342 -0.716 -2.787; O 0.753 -0.405 -1.573; H 0.824 -1.552 -3.268; H 2.392 -0.996 -2.649; H 1.306 0.144 -3.464; C 1.593 1.722 2.140; O 0.903 0.973 1.202; H 1.479 2.792 1.937; H 2.661 1.483 2.119; H 1.217 1.525 3.150"}}, {"species": "Br", "name": "bromine atom", "formula": "Br", "smiles": "[Br]", "spin": "doublet", "⟨S²⟩_in_ωB97M-V": 0.752}], "notes_on_the_results": {"doubts": ["ωB97M-V's reaction energy is 26 kJ/mol below CCSD(T)'s 375 (both electronic), so the main value is unsure."]}, "run_times": ["search over shapes, conformers and spins, with the learned potential OrbMol-v2, 2 runs (16 to 17 atoms): 94 to 95 s each on 4 vCPUs (AMD EPYC).", "PBE0-D3(BJ) relaxations and vibrations, in the DFT code, 2 runs (16 to 17 atoms): 177 to 335 s each on 8 vCPUs (AMD EPYC).", "single points in four functionals, with PBE0's charges and bond orders, in the DFT code, 2 runs (16 to 17 atoms): 124 to 165 s each on 8 vCPUs (AMD EPYC).", "PBE0-D3(BJ) relaxations and vibrations, in the DFT code (1 atoms): 7 s on 4 vCPUs (Intel Xeon).", "single points in four functionals, with PBE0's charges and bond orders, in the DFT code (1 atoms): 12 s on 4 vCPUs (Intel Xeon).", "CCSD(T) in a triple-zeta basis, and MP2 in a quadruple-zeta one, in the DFT code (17 atoms): 657 s on 16 vCPUs (AMD EPYC).", "CCSD(T) in a triple-zeta basis, and MP2 in a quadruple-zeta one, in the DFT code, in which at least one calculation stopped for want of memory (16 atoms): 215 s on 16 vCPUs (AMD EPYC).", "CCSD(T) in a triple-zeta basis, and MP2 in a quadruple-zeta one, in the DFT code (16 atoms): 926 s on 32 vCPUs (AMD EPYC).", "CCSD(T) in a triple-zeta basis, and MP2 in a quadruple-zeta one, in the DFT code (1 atoms): 4 s on 4 vCPUs (AMD EPYC).", "PBE0-D3(BJ) single points of the two unrelaxed fragments, in the DFT code (16 atoms): 19 s on 4 vCPUs (AMD EPYC)."]}